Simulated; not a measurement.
{"formula": "Sb2Te3", "space_group": "R-3m", "property": "relaxed structure and ground state", "method": {"name": "r²SCAN+rVV10", "program": "dft", "spin_orbit_shift_from": {"band gap": "r²SCAN+rVV10+SOC", "formation energy": "r²SCAN+rVV10+SOC"}, "in_general": "The crystal is relaxed with density functional theory in a plane-wave PAW code, using r²SCAN+rVV10, with spin. That is r²SCAN, a meta-GGA functional, with the nonlocal rVV10 term for dispersion forces. DFT starts from a learned potential's guess (PET-MAD or PET-OMat) where that lies near the starting structure, and from the starting structure too where the guess goes far. A few collinear magnetic orders are tried wherever a moment survives, and the relaxation keeps the starting symmetry unless such an order lowers it. All this is at 0 K, for perfectly ordered crystals, without zero-point energy, spin–orbit coupling or a Hubbard U."}, "structure": {"cell": {"a": 4.284, "c": 31}, "sites": [["Sb", "6c", 0, 0, 0.3971], ["Te", "3a", 0, 0, 0], ["Te", "6c", 0, 0, 0.2148]], "relaxed_in": "r²SCAN+rVV10", "starting_structure": "a measured one from the Crystallography Open Database", "before_relaxation": {"space_group": "R-3m", "cell": {"a": 4.264, "c": 30.458}, "sites": [["Sb", "6c", 0, 0, 0.3988], ["Te", "3a", 0, 0, 0], ["Te", "6c", 0, 0, 0.2128]]}}, "values": {"volume_Å3_per_atom": 32.84, "density_g_per_cm3": 6.33, "formation_energy_eV_per_atom": -0.134, "cohesive_energy_eV_per_atom": 2.75, "band_gap_eV": 0.29, "least_direct_gap_eV": 0.29, "formation_energy_with_spin_orbit_eV_per_atom": -0.125, "band_gap_with_spin_orbit_eV": 0.09, "magnetic_order": "none"}, "measured": ["Measured at 302 K: a = 4.264 Å and c = 30.458 Å (Anderson and Krause, Acta Crystallographica B, 1974; COD 9007590). The relaxed volume is 2.7% larger. In the measured cell, the relaxed fractional coordinates put every atom within 0.07 Å of its measured place."], "notes_on_the_results": {"notes": ["Relaxed Sb₂Te₃: space group R-3m, 5 atoms in the primitive cell, 32.84 Å³ per atom, 6.33 g/cm³", "Neighbours: Sb has 6 Te (3 at 3.00 and 3 at 3.17 Å) [SbTe₆ octahedron, angles 85 to 92°]. Te1 has 6 Sb at 3.17 Å. Te2 has 3 Sb at 3.00 Å.", "The strongest bonds, judged by their lengths, form layers, and the shortest contact between those is Te–Te at 3.88 Å.", "DFT ends in this structure both from the starting structure and from a learned potential's guess.", "Formation energy: −0.134 eV per atom, from rhombohedral Sb (space group R-3m) and trigonal Te (space group P3_121).", "Magnetism: no moments survive from a start with parallel spins.", "Band gap (r²SCAN+rVV10): 0.29 eV, direct, at Γ.", "Band gap in r²SCAN+rVV10, with spin–orbit coupling: 0.09 eV, against 0.29 eV without it. With it the least direct gap is 0.12 eV. The gaps alone don't show whether the coupling has inverted the bands.", "In r²SCAN+rVV10 the coupling raises the formation energy by 0.009 eV per atom, to −0.125."]}, "run_times": {"this_calculation": ["r²SCAN+rVV10 single point, 5 runs (5 atoms): from 10 s (100 k-points, light settings) to 48 s (64 k-points, spin-polarised) on 4 vCPUs (Intel Xeon), summing to 2.5 min.", "r²SCAN+rVV10 relaxation, 4 runs (5 atoms): from 17 s (64 k-points, 4 steps) to 45 s (121 k-points, 8 steps) on 4 vCPUs (Intel Xeon), summing to 2.2 min.", "r²SCAN+rVV10 relaxation (5 atoms, 338 k-points, 10 steps): 47 s on 16 vCPUs (Intel Xeon).", "r²SCAN+rVV10 single point with band energies, 3 runs (5 atoms, 169 k-points): from 11 s (bands at 23 k-points) to 17 s (bands at 22 k-points) on 4 vCPUs (Intel Xeon), summing to 43 s.", "r²SCAN+rVV10+SOC single point with band energies (5 atoms, 100 k-points, bands at 9 k-points): 31 s on 4 vCPUs (Intel Xeon).", "r²SCAN+rVV10+SOC single point with band energies (5 atoms, 100 k-points, with a search for the band edges over many further k-points): 54 s on 16 vCPUs (Intel Xeon).", "Together these used 50 vCPU-minutes."]}}